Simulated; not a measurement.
{"formula": "Ca6MgAl2", "space_group": "Immm", "property": "electric field gradients and quadrupole couplings", "method": {"name": "r²SCAN", "program": "dft", "known_error": "These runs use the DFT code's usual PAW data, as the ground state did."}, "notes": ["The gradients are for atoms at rest. Vzz is the tensor's principal value of largest size. A coupling is the size of eQVzz/h, for the isotope's tabulated quadrupole moment Q (Stone, IAEA, INDC(NDS)-0833, 2021). A site's number counts its element's sites in the structure's order.", "The gradients are those of the magnetic state, whose order, uneven filling of the orbitals or slight distortion can give a site a gradient or an asymmetry that the structure's symmetry forbids. Where it makes a site's atoms differ, the largest is given. An NQR line leaves out the hyperfine field of that order, which would split it."], "caution": "The crystal's structure or ground state is in some doubt; see the notes after the results.", "values": {"sites": {"Ca1": {"Vzz_1e21_V_per_m2": 1.52, "asymmetry": 0.35, "isotope": "43Ca", "quadrupole_coupling_size_MHz": 1.5, "highest_NQR_line_MHz": 0.318}, "Ca2": {"Vzz_1e21_V_per_m2": 2.17, "asymmetry": 0.5, "isotope": "43Ca", "quadrupole_coupling_size_MHz": 2.14, "highest_NQR_line_MHz": 0.447}, "Ca3": {"Vzz_1e21_V_per_m2": -2.89, "asymmetry": 0.08, "isotope": "43Ca", "quadrupole_coupling_size_MHz": 2.85, "highest_NQR_line_MHz": 0.61}, "Mg1": {"Vzz_1e21_V_per_m2": 0.55, "asymmetry": 0.38, "isotope": "25Mg", "quadrupole_coupling_size_MHz": 2.64, "highest_NQR_line_MHz": 0.771}, "Mg2": {"Vzz_1e21_V_per_m2": 0.48, "asymmetry": 0.24, "isotope": "25Mg", "quadrupole_coupling_size_MHz": 2.33, "highest_NQR_line_MHz": 0.691}, "Al1": {"Vzz_1e21_V_per_m2": 1.4, "asymmetry": 0.35, "Vzz_axis": "along a (towards a neighbouring Al)", "isotope": "27Al", "quadrupole_coupling_size_MHz": 4.95, "highest_NQR_line_MHz": 1.45}, "Al2": {"Vzz_1e21_V_per_m2": -2.13, "asymmetry": 0.34, "Vzz_axis": "along c (towards a neighbouring Al)", "isotope": "27Al", "quadrupole_coupling_size_MHz": 7.55, "highest_NQR_line_MHz": 2.22}}}, "structure": {"cell": {"a": 10.064, "b": 10.423, "c": 11.627}, "sites": [["Ca", "8l", 0, 0.3053, 0.3247], ["Ca", "8m", 0.2019, 0, 0.2439], ["Ca", "8n", 0.1878, 0.2811, 0], ["Mg", "2a", 0, 0, 0], ["Mg", "2c", 0.5, 0.5, 0], ["Al", "4e", 0.3557, 0, 0], ["Al", "4j", 0.5, 0, 0.3872]], "relaxed_in": "r²SCAN", "starting_structure": "a calculated one from the Alexandria database"}, "ground_state": {"method": "r²SCAN", "program": "dft", "energy_above_hull_meV_per_atom": 44, "magnetic_order": "ferrimagnetic", "kind_of_order_is_decided_in_this_method": false}, "notes_on_the_results": {"notes": ["At Ca1, Ca2, Ca3, Mg1 and Mg2, a coarser mesh of k-points may change the gradient by up to a quarter, or by 0.04 × 10²¹ V/m² where it is small.", "The remaining notes are on the crystal's structure and ground state.", "DFT often gives a metal weak moments that the real one lacks, so this one's may not be real."]}, "run_times": {"this_property": ["r²SCAN single point with electric field gradients (18 atoms, 7×7×7 k-mesh, spin-polarised): 2.6 min on 16 vCPUs (Intel Xeon).", "r²SCAN single point with electric field gradients on a coarser k-mesh as a check (18 atoms, 192 k-points, spin-polarised): 1.8 min on 16 vCPUs (Intel Xeon).", "Together these used 71 vCPU-minutes."]}}